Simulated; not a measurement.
{"material": "amorphous SiO₂/largely crystalline HfO₂ with an oxide layer of Ge, at 10.9×10¹⁴ cations/cm²", "family": "thinner and thicker dipole layers between amorphous silica and largely crystalline hafnia", "design": {"dopant": "Ge", "codopant": null, "share": 50, "cations": 12}, "added_cations_1e14_per_cm2": {"Ge": 10.88}, "method": "Learned potentials made this structure. NEP89 quenched the two films, and PET-MAD relaxed them, and then, with every mass set to 25 u, melted the middle of the stack at 5000 K, held it at 3200 K for 4.5 ps, cooled it to 1400 K in 9 ps and then to 100 K, and relaxed it. r²SCAN at 500 eV (PAW, Γ point, dipole correction) then relaxed it for up to 12 steps, towards 0.12 eV/Å. Atoms tagged 0 stayed where the potentials put them, and those tagged 2 moved as one body. The undoped stacks' and crystalline oxides' values were calculated beforehand in the DFT code, with the same PAW files. A threshold shift is the vacuum step of a blank, which is the same stack with a layer of HfO₂, less this stack's. The blank's layer has as many cations as this one. What HSE06 adds to the blank is taken from a blank with eight. No cell was tested for whether bonds still join the silica to the hafnia.", "check_against_measurements": "At this dose the method failed its check. With La, Al and Y, mean shifts from the blank were 0.37 V off, where predicting no shift gives 0.29, though the three came out in the measured order. From the stack with no layer, which wasn't the check's zero, they were 0.20 V off. The measured values were interpolated or scaled from other doses, and the other elements and quantities are unchecked at this one. No measured shift was compared for Ge.", "limits": "There is no silicon channel, gate metal or fixed charge, and the layer was put at the interface by hand. The potentials have no explicit long-range electrostatics. PET-MAD's energies favour large dipoles more than r²SCAN's do, so it probably exaggerates differences between layers. The slab's free faces can set its gap. The melt's height is fixed by an assumed volume for each oxide, which the added thickness mostly repeats.", "note": "This is one small glass. Its step scatters from glass to glass by 0.6 to 1.2 V, depending on the layer, so only the mean of many is a prediction. A state's shares are as the DFT code divides it among the atoms, and another division would give other shares.", "zero_of_the_shifts": "The blank only adds HfO₂ to HfO₂, which should shift nothing, yet its vacuum step lies 0.41 ± 0.05 V from that of the stack with no layer, for an unknown cause. So the zero of these shifts is unsure by about that much, and those from the blank were mostly more negative than the measured ones. This layer's mean shift is negative from the blank and positive from the stack with no layer, so the calculation doesn't show which way it moves a threshold.", "threshold_shift_of_all_cells_V": {"mean": -0.323, "standard_error": 0.074, "cells": 127, "mean_from_the_stack_with_no_layer": 0.088}, "r2SCAN": {"vacuum_step_hafnia_less_silica_eV": -1.835, "slab_gap_eV": 3.786, "highest_filled_state_shares": {"O": 0.94, "Si": 0.0, "Hf": 0.05, "Ge": 0.0}, "lowest_empty_state_shares": {"O": 0.56, "Si": 0.01, "Hf": 0.17, "Ge": 0.26}, "threshold_shift_V": -0.038, "largest_force_left_eV_per_angstrom": 0.093, "dopants": {"Ge": {"effective_coordination_number": 4.18, "oxygen_bond_angstrom": 1.773, "share_of_its_oxygens_on_Si": 0.21, "share_of_its_oxygens_on_Hf": 0.5}}, "Si_O_Si_bridges": 44, "oxygens_on_one_Si": 8, "O_O_bonds": 0}, "structure_from_the_learned_potentials": {"cell_angstrom": [10.5, 10.5, 30.0], "elements": "O O O O Si O O Si O Si O Si O O O O O Si Si O O Si Si Si O Si O O O Si O O O Si Si O O O Si O Si O O Si O Si O O Si O O O O O Si O O O O O O Si O Si Si O O O Si O O Si O O Hf O O O O O Hf O Hf Hf O O O Hf Hf O Hf Hf O O Hf Hf O O O O O O O O O Hf O O Hf Hf O O O O O O O Hf O O O Hf Hf Hf O Hf Hf O O O Hf O O O Hf O O O Hf O Hf O Hf O O Ge O O Ge O Ge Ge O O Ge Ge O O O O Ge O O O O Ge O O O O O Ge Ge O O Ge O O Ge O", "tags": "111010101100111010101010011111110101000001110000000000011001110011110001112212122212112122222111111122121221212212112121112111222212211221112122111111111111111111111111111111111111", "positions_angstrom": [[0.661, 8.65, 9.942], [7.87, 8.32, 9.647], [9.474, 2.168, 11.89], [5.884, 2.443, 5.413], [2.512, 2.533, 11.358], [0.564, 1.267, 5.328], [6.356, 2.31, 11.986], [8.22, 1.629, 8.213], [8.785, 6.063, 9.314], [4.507, 6.807, 11.681], [4.979, 0.571, 7.179], [3.121, 4.092, 7.596], [7.37, 10.348, 11.259], [0.468, 1.878, 9.565], [5.923, 8.752, 19.271], [8.508, 2.124, 5.174], [9.464, 9.016, 11.774], [9.2, 8.319, 5.791], [1.649, 7.92, 8.898], [8.0, 7.351, 5.184], [5.539, 0.879, 9.753], [5.835, 0.018, 8.432], [7.969, 8.87, 11.179], [1.862, 1.843, 8.691], [3.276, 1.653, 5.544], [4.509, 7.867, 8.922], [8.386, 2.1, 9.707], [3.456, 4.798, 9.02], [10.432, 6.605, 11.436], [2.421, 5.29, 10.169], [9.928, 4.182, 10.352], [1.516, 6.316, 9.255], [7.012, 6.582, 7.462], [9.323, 5.595, 10.773], [3.934, 6.487, 6.083], [3.097, 8.49, 9.38], [9.583, 1.3, 7.41], [5.411, 6.386, 5.389], [4.66, 1.943, 6.363], [0.157, 7.94, 5.141], [6.974, 6.236, 5.86], [1.411, 8.574, 12.613], [2.934, 1.822, 9.922], [9.769, 2.59, 10.387], [1.915, 0.639, 7.599], [9.534, 1.0, 5.807], [1.792, 3.168, 7.728], [2.84, 7.321, 5.224], [8.152, 7.243, 8.422], [7.395, 0.229, 8.025], [2.162, 9.77, 5.338], [4.149, 7.168, 7.525], [7.429, 4.682, 5.542], [3.195, 5.057, 6.308], [1.643, 8.293, 5.721], [4.918, 0.469, 12.309], [5.13, 7.062, 10.185], [9.048, 9.944, 5.539], [7.467, 2.858, 7.455], [8.199, 5.384, 11.938], [5.493, 5.862, 12.567], [6.134, 0.84, 11.25], [4.41, 3.12, 7.452], [1.981, 0.748, 5.953], [5.001, 2.011, 12.895], [1.862, 3.962, 10.906], [5.59, 8.968, 8.555], [3.768, 2.88, 12.328], [7.337, 3.072, 5.847], [9.196, 7.953, 7.393], [1.437, 8.235, 7.318], [0.314, 8.199, 11.474], [3.158, 1.318, 17.036], [0.35, 8.55, 21.233], [2.216, 0.498, 24.431], [0.464, 6.897, 24.855], [7.434, 8.442, 21.149], [2.22, 9.745, 22.847], [7.43, 3.152, 21.208], [5.717, 9.752, 22.843], [9.216, 0.499, 24.429], [5.717, 7.225, 23.044], [9.207, 9.816, 20.649], [5.716, 0.502, 24.427], [0.5, 5.864, 21.211], [3.907, 3.676, 21.195], [5.716, 1.975, 23.037], [6.438, 9.735, 17.456], [7.468, 8.339, 23.327], [7.467, 4.456, 24.8], [5.716, 5.751, 24.432], [0.468, 3.084, 23.329], [3.968, 4.456, 24.803], [0.441, 3.33, 21.205], [7.284, 7.091, 19.583], [1.878, 10.211, 20.799], [7.816, 0.097, 18.603], [3.706, 6.317, 17.351], [5.133, 3.868, 16.629], [1.736, 9.488, 16.339], [0.467, 4.454, 24.8], [9.217, 7.22, 23.034], [9.828, 0.388, 16.702], [7.47, 6.899, 24.854], [5.408, 0.727, 19.903], [7.468, 3.089, 23.326], [2.217, 7.217, 23.041], [7.152, 7.973, 12.254], [3.966, 8.337, 23.331], [9.365, 4.711, 20.741], [7.467, 9.707, 24.802], [0.465, 9.704, 24.797], [5.112, 2.109, 14.5], [2.217, 1.968, 23.039], [2.8, 1.218, 20.015], [0.525, 4.88, 18.934], [3.965, 6.897, 24.859], [5.763, 4.458, 20.737], [9.218, 1.97, 23.039], [7.456, 5.629, 20.973], [5.78, 3.138, 19.198], [2.028, 4.451, 20.621], [3.966, 3.088, 23.329], [3.987, 7.719, 19.3], [2.652, 6.324, 19.982], [0.691, 7.163, 19.63], [2.216, 5.748, 24.432], [5.716, 4.503, 22.845], [3.966, 1.648, 24.855], [3.968, 9.706, 24.804], [4.07, 1.899, 18.736], [7.466, 1.649, 24.852], [9.214, 9.748, 22.844], [4.269, 8.824, 21.112], [7.28, 1.848, 19.613], [9.218, 4.497, 22.843], [0.467, 1.646, 24.858], [5.41, 6.177, 19.64], [10.368, 9.032, 17.042], [0.129, 0.599, 20.594], [9.216, 5.75, 24.426], [3.117, 3.762, 18.611], [0.468, 8.334, 23.326], [2.219, 4.496, 22.848], [2.191, 8.805, 19.444], [3.569, 4.59, 17.113], [4.123, 8.721, 17.415], [7.226, 7.588, 17.399], [5.918, 2.418, 16.005], [9.178, 6.432, 19.442], [2.889, 8.61, 13.569], [2.763, 7.796, 16.607], [1.539, 1.634, 14.937], [8.8, 5.258, 16.8], [9.794, 4.25, 17.828], [5.916, 9.796, 20.909], [7.366, 10.105, 15.751], [7.344, 6.279, 14.651], [0.25, 3.586, 13.997], [4.182, 8.169, 12.504], [2.539, 0.423, 15.706], [9.438, 7.893, 15.765], [9.491, 0.876, 14.069], [5.673, 1.187, 17.286], [9.826, 8.798, 18.936], [0.061, 1.987, 13.207], [0.083, 3.081, 16.821], [2.45, 4.37, 15.781], [7.672, 2.394, 15.826], [1.512, 1.611, 12.245], [2.803, 7.43, 14.891], [1.143, 3.281, 15.465], [7.136, 6.36, 12.91], [8.765, 3.425, 19.025], [3.094, 6.082, 11.401], [8.603, 0.865, 15.562], [7.49, 0.426, 21.111], [1.231, 7.376, 17.485], [8.185, 6.75, 16.112], [3.35, 10.135, 14.358]]}, "structure_after_r2SCAN": {"cell_angstrom": [10.5, 10.5, 30.0], "elements": "O O O O Si O O Si O Si O Si O O O O O Si Si O O Si Si Si O Si O O O Si O O O Si Si O O O Si O Si O O Si O Si O O Si O O O O O Si O O O O O O Si O Si Si O O O Si O O Si O O Hf O O O O O Hf O Hf Hf O O O Hf Hf O Hf Hf O O Hf Hf O O O O O O O O O Hf O O Hf Hf O O O O O O O Hf O O O Hf Hf Hf O Hf Hf O O O Hf O O O Hf O O O Hf O Hf O Hf O O Ge O O Ge O Ge Ge O O Ge Ge O O O O Ge O O O O Ge O O O O O Ge Ge O O Ge O O Ge O", "tags": "111010101100111010101010011111110101000001110000000000011001110011110001112212122212112122222111111122121221212212112121112111222212211221112122111111111111111111111111111111111111", "positions_angstrom": [[0.606, 8.596, 9.897], [7.843, 8.285, 9.656], [9.456, 2.198, 11.87], [5.884, 2.443, 5.413], [2.494, 2.476, 11.341], [0.564, 1.267, 5.328], [6.315, 2.201, 12.076], [8.22, 1.629, 8.213], [8.82, 6.049, 9.257], [4.522, 6.687, 11.59], [4.979, 0.571, 7.179], [3.121, 4.092, 7.596], [7.304, 10.258, 11.304], [0.475, 1.832, 9.565], [5.951, 8.425, 19.085], [8.508, 2.124, 5.174], [9.457, 8.986, 11.76], [9.2, 8.319, 5.791], [1.622, 7.864, 8.884], [8.0, 7.351, 5.184], [5.592, 0.942, 9.724], [5.835, 0.018, 8.432], [7.953, 8.803, 11.195], [1.862, 1.843, 8.691], [3.276, 1.653, 5.544], [4.49, 7.837, 8.929], [8.38, 2.074, 9.712], [3.446, 4.786, 9.023], [10.389, 6.556, 11.423], [2.382, 5.242, 10.151], [9.966, 4.148, 10.238], [1.464, 6.256, 9.234], [7.012, 6.582, 7.462], [9.333, 5.535, 10.697], [3.934, 6.487, 6.083], [3.065, 8.392, 9.427], [9.583, 1.3, 7.41], [5.411, 6.386, 5.389], [4.66, 1.943, 6.363], [0.157, 7.94, 5.141], [6.974, 6.236, 5.86], [1.429, 8.493, 12.532], [2.956, 1.821, 9.897], [9.774, 2.565, 10.358], [1.915, 0.639, 7.599], [9.534, 1.0, 5.807], [1.792, 3.168, 7.728], [2.84, 7.321, 5.224], [8.152, 7.243, 8.422], [7.395, 0.229, 8.025], [2.162, 9.77, 5.338], [4.149, 7.168, 7.525], [7.429, 4.682, 5.542], [3.195, 5.057, 6.308], [1.643, 8.293, 5.721], [4.804, 0.388, 12.175], [5.149, 6.948, 10.108], [9.048, 9.944, 5.539], [7.467, 2.858, 7.455], [8.182, 5.24, 11.811], [5.486, 5.697, 12.434], [6.104, 0.789, 11.236], [4.41, 3.12, 7.452], [1.981, 0.748, 5.953], [4.913, 1.867, 12.887], [1.853, 3.916, 10.919], [5.535, 8.992, 8.641], [3.707, 2.803, 12.375], [7.337, 3.072, 5.847], [9.196, 7.953, 7.393], [1.437, 8.235, 7.318], [0.285, 8.145, 11.43], [3.195, 1.084, 16.902], [0.368, 8.19, 20.989], [2.238, 0.119, 24.192], [0.486, 6.518, 24.617], [7.483, 8.058, 20.928], [2.242, 9.366, 22.608], [7.442, 2.78, 20.984], [5.739, 9.373, 22.605], [9.237, 0.12, 24.19], [5.739, 6.846, 22.806], [9.223, 9.448, 20.389], [5.738, 0.123, 24.189], [0.521, 5.515, 20.98], [3.936, 3.285, 20.949], [5.738, 1.596, 22.799], [6.424, 9.398, 17.241], [7.49, 7.96, 23.088], [7.489, 4.077, 24.562], [5.738, 5.372, 24.193], [0.49, 2.705, 23.09], [3.99, 4.077, 24.565], [0.468, 2.98, 20.957], [7.305, 6.732, 19.366], [1.879, 9.844, 20.569], [7.825, -0.283, 18.412], [3.764, 6.061, 17.159], [5.241, 3.663, 16.485], [1.787, 9.235, 16.182], [0.488, 4.075, 24.562], [9.239, 6.841, 22.796], [9.806, 0.057, 16.521], [7.492, 6.52, 24.615], [5.409, 0.417, 19.76], [7.489, 2.71, 23.088], [2.238, 6.838, 22.802], [7.19, 7.838, 12.25], [3.987, 7.958, 23.092], [9.394, 4.36, 20.524], [7.489, 9.328, 24.563], [0.487, 9.325, 24.559], [5.009, 1.82, 14.494], [2.239, 1.588, 22.801], [2.789, 0.882, 19.847], [0.574, 4.567, 18.689], [3.986, 6.518, 24.62], [5.791, 4.112, 20.512], [9.24, 1.592, 22.801], [7.484, 5.264, 20.742], [5.821, 2.81, 18.985], [2.055, 4.111, 20.386], [3.988, 2.709, 23.09], [4.014, 7.385, 19.076], [2.673, 5.991, 19.76], [0.712, 6.804, 19.375], [2.238, 5.369, 24.194], [5.738, 4.124, 22.607], [3.988, 1.268, 24.616], [3.99, 9.327, 24.566], [4.077, 1.609, 18.623], [7.487, 1.27, 24.614], [9.236, 9.369, 22.605], [4.283, 8.465, 20.898], [7.296, 1.486, 19.391], [9.239, 4.118, 22.604], [0.488, 1.267, 24.62], [5.431, 5.835, 19.431], [10.41, 8.719, 16.809], [0.133, 0.232, 20.325], [9.238, 5.371, 24.188], [3.176, 3.496, 18.429], [0.489, 7.955, 23.088], [2.241, 4.117, 22.609], [2.222, 8.469, 19.199], [3.657, 4.328, 16.945], [4.198, 8.454, 17.207], [7.245, 7.269, 17.213], [5.944, 2.15, 15.919], [9.197, 6.064, 19.205], [2.935, 8.449, 13.423], [2.819, 7.533, 16.398], [1.56, 1.368, 14.807], [8.833, 4.938, 16.575], [9.804, 3.935, 17.627], [5.939, 9.455, 20.694], [7.336, 9.828, 15.543], [7.27, 6.012, 14.526], [0.279, 3.381, 13.947], [4.271, 8.07, 12.396], [2.585, 0.186, 15.575], [9.447, 7.583, 15.558], [9.512, 0.629, 13.911], [5.716, 0.898, 17.184], [9.859, 8.427, 18.681], [0.058, 1.813, 13.124], [0.122, 2.737, 16.689], [2.524, 4.089, 15.635], [7.688, 2.098, 15.688], [1.494, 1.478, 12.141], [2.868, 7.205, 14.683], [1.206, 3.01, 15.367], [7.12, 6.189, 12.793], [8.775, 3.101, 18.811], [3.061, 6.052, 11.366], [8.595, 0.564, 15.386], [7.51, 0.056, 20.899], [1.283, 7.06, 17.233], [8.202, 6.443, 15.931], [3.428, 9.93, 14.247]]}, "run_times": ["melt and quench of 2 cells with the learned potential PET-MAD, 64 runs (180 atoms): 3,212 to 9,440 s each on 4 vCPUs (AMD EPYC, Intel Xeon).", "r²SCAN relaxation, 128 runs (180 atoms): 86 to 940 s each on 16 vCPUs (AMD EPYC, Intel Xeon).", "HSE06 single point, 4 runs (180 atoms): 495 to 1,134 s each on 16 vCPUs (AMD EPYC)."]}